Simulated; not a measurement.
{"formula": "Ca3Ge2P4", "space_group": "P2_1/c", "property": "point defect", "of": {"defect": "N on P's site", "site": ["P", "4e", 0.0367, 0.6852, 0.224]}, "method": {"name": "HSE06 supercell at one k-point, with the atoms held where r²SCAN left them after a search in PBEsol, and corrected for its size", "program": "VASP 6.6.1, with our DFT code for the band gap and the permittivities, and pydefect 0.10.1 for the correction"}, "notes": ["An electron that might trap itself beside it wasn't sought. Only the nearest neighbours are listed, so longer bonds may be left out."], "structure": {"cell": {"a": 7.127, "b": 17.474, "c": 7.056, "beta": 111.73}, "sites": [["Ca", "4e", 0.2157, 0.1831, 0.0117], ["Ca", "4e", 0.2571, 0.0607, 0.5115], ["Ca", "4e", 0.2622, 0.5596, 0.5043], ["Ge", "4e", 0.2092, 0.6259, 0.0303], ["Ge", "4e", 0.3187, 0.742, 0.9158], ["P", "4e", 0.0049, 0.5592, 0.7502], ["P", "4e", 0.0367, 0.6852, 0.224], ["P", "4e", 0.4905, 0.1974, 0.7731], ["P", "4e", 0.4998, 0.5661, 0.2448]], "relaxed_in": "r²SCAN", "starting_structure": "a measured one from the Crystallography Open Database"}, "values": {"host_band_gap_eV": 1.38, "stable_charges": [0], "transition_levels": []}, "ground_state": {"method": "r²SCAN", "program": "our DFT code", "energy_above_hull_meV_per_atom": 0, "magnetic_order": "none"}, "notes_on_the_results": {"notes": ["Charges from +2 to −2 were calculated, in a supercell of 108 atoms whose images lie 11.7 Å apart. There, at one mean-value k-point, away from Γ, VASP relaxed 20 defect structures with PBEsol, and then, with r²SCAN, the best at each charge that the defect held. A relaxation stops, often at its first step in the second functional, once it is predicted to gain under 4 meV more in the first or 8 meV in the second, and that gain is counted. One that runs out of steps may have up to 50 meV left. The size correction (after Kumagai and Oba) uses a static permittivity of 15.0 to 16.5 by axis. Of three sites it is on the one that is lowest at a charge of 0, by 0.03 and 0.13 eV in PBEsol. Its other charges were started only there, and on another site its levels may differ. Of the four sites that P has, only three were calculated.", "VASP then ran HSE06 on three of the defect's structures and on the perfect cell, with the atoms held. Those are the states that were stable in r²SCAN or might become so, and the hybrid hasn't tested any other charge. The valence-band top is the perfect cell's highest level, moved by r²SCAN's step from its k-point to the true top, and the gap of 1.4 eV is HSE06's by our DFT code.", "The defect is neutral at every Fermi level, with no level found in the gap. No positive state was found to be stable in the gap. No negative state was found to be stable in the gap (though the crossing (0/−2) lies only 0.25 eV inside the conduction band).", "Counting from the valence-band top, the study from r²SCAN's energies, in the same gap, has no level in the gap.", "At a charge of 0, it has 2 Ge at 1.92 to 1.97 Å, where P had 2 Ge at 2.34 to 2.39 Å, and lies 0.4 Å off the site.", "The remaining notes are on the crystal's structure and ground state.", "At its size, the gap in r²SCAN is typically 20 to 40% too narrow, by our tests, and can be under half the real one."], "on_the_method": {"known_error": "This sort of defect wasn't checked systematically, but donors' levels deeper than 0.1 eV were 0.3 eV from measured ones on average, and anion vacancies' 0.5 eV."}}, "run_times": {"this_property": ["Our DFT code, r²SCAN single point (36 atoms, 12 k-points): 24 s on 4 vCPUs (AMD EPYC).", "Our DFT code, HSE06 single point (36 atoms, 12 k-points): 3.9 min on 32 vCPUs (AMD EPYC).", "Our DFT code, r²SCAN single point with band energies (36 atoms, 24 k-points, bands at 4 k-points): 21 s on 16 vCPUs (AMD EPYC).", "Our DFT code, r²SCAN DFPT Γ-point phonons, permittivity and Born charges with their ground state (36 atoms, 30 k-points, further k-points of its own for the field's response): 10 min on 16 vCPUs (AMD EPYC).", "pydefect, finite-size charge corrections, 24 runs: 2 to 4 s each on 4 vCPUs, summing to 62 s.", "Its runs, timed or not, include those on the perfect crystal, and the semilocal search for the defect's structures."]}}